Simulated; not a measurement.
{"formula": "C14H19NO5", "space_group": "P1", "property": "refractive index and optical absorption", "method": {"name": "r²SCAN+rVV10 by independent particles, moved to HSE06's gap, without excitons, local fields, phonons or spin–orbit coupling", "program": "dft", "known_error": "In our tests on three crystals of molecules or rare-gas atoms the refractive index was 6 to 9% too high, partly because their relaxed cells are denser than the measured ones."}, "notes": ["Local fields, which are strong in a molecule or a molecular ion, would lower the index most along its bonds, and can halve the birefringence, though they hardly changed a carbonate's.", "The onsets rest on HSE06's gap, which is too narrow in such crystals, and leave out excitons, which lower a real edge and so take back much of that error, or reverse it. In our two tests, that gap lay 0.3 and 0.4 eV above the measured edge of absorption.", "Coordinates of k are in the reciprocal axes of the conventional cell.", "The remaining notes are on the crystal's structure and ground state.", "In a crystal of molecules, the gap in r²SCAN+rVV10 was typically 35 to 45% narrower than by G₀W₀ in our tests."], "caution": "Some of these results are doubtful; see the notes after them.", "structure": {"cell": {"a": 7.032, "b": 7.26, "c": 8.019, "alpha": 103.62, "beta": 116.98, "gamma": 97.4}, "sites": [["C", "1a", 0, 0, 0], ["C", "1a", 0.0095, 0.7463, 0.3825], ["C", "1a", 0.1147, 0.5617, 0.919], ["C", "1a", 0.127, 0.0521, 0.8998], ["C", "1a", 0.2127, 0.8416, 0.2082], ["C", "1a", 0.2327, 0.7936, 0.3912], ["C", "1a", 0.3286, 0.6169, 0.4066], ["C", "1a", 0.3947, 0.9739, 0.5731], ["C", "1a", 0.6775, 0.7446, 0.9495], ["C", "1a", 0.7144, 0.2547, 0.3996], ["C", "1a", 0.744, 0.3779, 0.5802], ["C", "1a", 0.8702, 0.784, 0.911], ["C", "1a", 0.9214, 0.2527, 0.4314], ["C", "1a", 0.968, 0.4434, 0.7105], ["H", "1a", 0.0117, 0.04, 0.747], ["H", "1a", 0.0352, 0.7197, 0.5189], ["H", "1a", 0.2171, 0.4832, 0.2817], ["H", "1a", 0.2317, 0.2032, 0.9774], ["H", "1a", 0.2322, 0.9543, 0.897], ["H", "1a", 0.3321, 0.1037, 0.57], ["H", "1a", 0.3528, 0.5893, 0.5421], ["H", "1a", 0.3728, 0.8565, 0.2136], ["H", "1a", 0.4216, 0.9449, 0.7084], ["H", "1a", 0.4868, 0.6427, 0.4094], ["H", "1a", 0.4685, 0.5351, 0.932], ["H", "1a", 0.5552, 1.0091, 0.5808], ["H", "1a", 0.5602, 0.1769, 0.264], ["H", "1a", 0.6161, 0.4076, 0.6127], ["H", "1a", 0.8038, 0.7264, 0.7511], ["H", "1a", 0.8929, 0.0958, 1.0022], ["H", "1a", 0.8948, 0.6131, 0.2587], ["H", "1a", 0.9836, 0.1808, 0.3405], ["H", "1a", 0.932, 0.867, 0.3696], ["O", "1a", 0.0771, 0.3644, 0.6194], ["O", "1a", 0.145, 0.0174, 0.2028], ["O", "1a", 0.3031, 0.5404, 1.0117], ["O", "1a", 0.5929, 0.5541, 0.9017], ["O", "1a", 0.6088, 0.8742, 1.0105], ["N", "1a", 0.0439, 0.6936, 1.0124]], "relaxed_in": "r²SCAN+rVV10", "starting_structure": "a measured one from the Crystallography Open Database"}, "values": {"refractive_index_at_long_wavelengths": 1.64, "electronic_permittivity": 2.69, "refractive_index_at_589_nm": 1.67, "refractive_index_at_589_nm_by_polarisation": {"at 35° from b": 1.54, "at 31° from a": 1.69, "at 46° from c": 1.76}, "birefringence_at_long_wavelengths": 0.184, "birefringence_at_589_nm": 0.216, "abbe_number": 30, "onset_of_direct_absorption_at_1_per_μm_eV": 4.63, "onset_above_band_gap_eV": 0.01, "onset_of_direct_absorption_at_10_per_μm_eV": 4.63, "direct_absorption_at_589_nm_per_μm": 0, "efficiency_of_an_ideal_solar_cell_0.5_μm_thick_by_direct_absorption_percent": 0.0}, "ground_state": {"method": "r²SCAN+rVV10", "program": "dft", "energy_above_hull_meV_per_atom": 184, "magnetic_order": "none"}, "notes_on_the_results": {"notes": ["Every transition is moved up by 0.88 eV, which makes the least direct gap 4.63 eV, as in HSE06. That is also its band gap, to within 0.02 eV.", "The transition across r²SCAN+rVV10's least direct gap, at the zone-boundary point k = (0, 0, 0.5), is allowed: its Kane energy 2|p|²/m is 1.30 eV, as a mean over polarisations.", "Some polarisation reaches 1 per μm at 4.63 eV, but from 5.38 to 5.69 eV none does, and only at 5.92 eV do they all. The first polarisation lies at 42° from c and the last at 6° from c, 37° apart. In between, the strongest absorption falls back to 0.00 per μm, at 5.50 eV.", "Up to 12 eV, the mean ε₂, smoothed by 0.1 eV, has 5 peaks, of which the lowest in energy and the most prominent are 4.1 at 4.7 eV, 1.4 at 6.1 eV, 0.92 at 7.1 eV and 1.4 at 8.1 eV.", "A weaker band lies below the main absorption, and the onset at 1 per μm may be either's.", "The remaining notes are on the crystal's structure and ground state.", "Its volume ends 8% smaller than in the measured structure from which it began. The calculation leaves out thermal and zero-point expansion."]}, "run_times": {"this_property": ["HSE06 single point with band energies (39 atoms, 18 k-points, bands at 6 k-points): 22 s on 16 vCPUs (AMD EPYC).", "r²SCAN+rVV10 single point with independent-particle optics (39 atoms, 60 k-points, 143 bands, k·p interpolation between the k-points): 36 s on 16 vCPUs (AMD EPYC).", "r²SCAN+rVV10 single point with independent-particle optics (39 atoms, 60 k-points, 1 k-point for the optics, 57 empty bands): 34 s on 16 vCPUs (AMD EPYC).", "Together these used 25 vCPU-minutes."]}}